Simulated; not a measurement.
{"formula": "LaNbO4", "space_group": "I4_1/a", "property": "point defect", "of": {"defect": "La on Nb's site"}, "method": {"name": "DD-RSH-CAM supercell at one k-point, with the atoms held where r²SCAN left them after a search in PBEsol, and corrected for its size", "program": "VASP 6.6.1, with our DFT code for the band gap and the permittivities, and pydefect 0.10.1 for the correction", "known_error": "This sort of defect wasn't checked systematically, but donors' levels deeper than 0.1 eV were 0.4 eV from measured ones on average, and anion vacancies' 0.2 eV."}, "notes": ["Charges from +2 to −2 were calculated, in a supercell of 60 atoms whose images lie 10.3 Å apart. There, at one mean-value k-point, away from Γ, VASP relaxed 13 defect structures with PBEsol, and then, with r²SCAN, the best at each charge that the defect held. A relaxation stops, often at its first step in the second functional, once it is predicted to gain under 4 meV more in the first or 8 meV in the second, and that gain is counted. One that runs out of steps may have up to 50 meV left. The size correction (after Kumagai and Oba) uses a static permittivity of 13.6 to 18.4 by axis.", "VASP then ran DD-RSH-CAM on four of the defect's structures and on the perfect cell, with the atoms held. Those are the states that were stable in r²SCAN or might become so, and the hybrid hasn't tested any other charge. The valence-band top is the perfect cell's highest level, moved by r²SCAN's step from its k-point to the true top, and the gap of 7.0 eV is DD-RSH-CAM's by our DFT code. DD-RSH-CAM's share of exact exchange falls from 100% at short range to 23% at long range, which is the inverse of the crystal's electronic permittivity, and is half way between at 0.3 Å. Where a band edge is made of d levels whose shell isn't full, DD-RSH-CAM's gap can be far too wide: by 1 to 3 eV in the monoxides from MnO to NiO (Liu et al., 2020, J. Phys.: Condens. Matter 32, 015502). In our tests it is 0.7 eV too wide in TiO₂, whose shell is empty, and in LiCoO₂, whose cobalt has no moment, it is 6.5 eV where HSE06 gives 4.2.", "Where La has a partly filled d or f shell, its levels are less sure, since its structures and spins are r²SCAN's, and a hybrid too can misplace such a shell.", "This La has no valence electron left to give once the defect's charge is −2, so at 0 the further holes are on the host's atoms, some of which may have formed a new bond. Only the nearest neighbours are listed, so longer bonds may be left out.", "The remaining notes are on the crystal's structure and ground state.", "In a wide-gap oxide of Ti, V, Nb, Ta, Mo or W, the gap in r²SCAN is typically 0 to 15% below the measured edge of absorption, by our tests."], "caution": "Some of these results are doubtful; see the notes after them.", "structure": {"origin_choice": 2, "cell": {"a": 5.406, "c": 11.625}, "sites": [["La", "4a", 0, 0.25, 0.125], ["Nb", "4b", 0, 0.25, 0.625], ["O", "16f", 0.1609, 0.0067, 0.7109]], "relaxed_in": "r²SCAN", "starting_structure": "a calculated one from the Materials Project"}, "values": {"host_band_gap_eV": 7.05, "stable_charges": null, "transition_levels": [{"charges": "+1/0", "above_valence_band_eV": null, "below_conduction_band_eV": null}, {"charges": "0/-2", "above_valence_band_eV": 2.27, "below_conduction_band_eV": 4.78}]}, "ground_state": {"method": "r²SCAN", "program": "our DFT code", "energy_above_hull_meV_per_atom": 0, "magnetic_order": "none"}, "notes_on_the_results": {"notes": ["The study in r²SCAN has these doubts. At a charge of +1, but for the move of the valence-band top to HSE06's, holes are bound hardly more deeply than in the perfect crystal, if at all, and may lie on the host. So that charge isn't counted. Whether a charge more positive than 0 is stable isn't known, since that turns on an energy that this method can't give. The hybrid ran only on its structures, so a level beside a charge of +1 isn't settled here either.", "As the Fermi level rises through the gap, the defect's charge seems to go from +1 to 0, then −2. (+1/0) isn't settled, and came out 1.56 eV above the valence-band top and 5.49 eV below the conduction-band bottom. (0/−2) lies 2.27 eV above the valence-band top and 4.78 eV below the conduction-band bottom. It takes more than one electron at once, but there the charge −1 lies 0.05 eV higher, so near that a negative U isn't shown.", "Counting from the valence-band top, the study from r²SCAN's energies, in HSE06's gap of 5.8 eV, has (+1/0) at 1.04 eV; (0/−1) at 1.30 eV; (−1/−2) at 1.39 eV. That puts (+1/0) 4.74 eV, (0/−1) 4.48 eV and (−1/−2) 4.39 eV below HSE06's conduction-band bottom. Not all of that study's levels are settled.", "At a charge of −2, it has 8 O at 2.31 to 2.74 Å, where Nb had 4 O at 1.87 Å. At a charge of 0, it has 6 O at 2.23 to 2.56 Å, where Nb had 4 O at 1.87 Å, and one O atom has moved 1.6 Å off its site. At a charge of +1, with one unpaired electron and 87% of the atoms' spin on three O, it has 6 O at 2.20 to 2.55 Å, where Nb had 4 O at 1.87 Å, and lies 0.3 Å off the site, and one O atom has moved 1.6 Å off its site.", "At a charge of +1, DD-RSH-CAM leaves a force of 2.0 eV/Å, net of any in the perfect cell, on an atom, so that state might gain up to some tenths of an eV by relaxing."]}, "run_times": {"this_property": ["Our DFT code, r²SCAN DFPT permittivity and Born charges with their ground state (12 atoms, 75 k-points, further k-points of its own for the field's response): 6 s on 16 vCPUs (AMD EPYC).", "Our DFT code, RPA@r²SCAN dielectric matrix at one q-point with its ground state (12 atoms, 4 k-points, 709 empty bands, 150 eV screening cutoff): 10 s on 16 vCPUs (AMD EPYC).", "Our DFT code, DD-RSH-CAM single point (12 atoms, 32 k-points): 19 s on 16 vCPUs (AMD EPYC).", "Our DFT code, DD-RSH-CAM's screened stand-in single point with band energies (12 atoms, 32 k-points, bands at 4 k-points): 41 s on 16 vCPUs (AMD EPYC).", "Our DFT code, r²SCAN single point (12 atoms, 75 k-points): 7 s on 4 vCPUs (AMD EPYC).", "Our DFT code, HSE06 single point with band energies (12 atoms, 32 k-points, bands at 4 k-points): 38 s on 16 vCPUs (AMD EPYC).", "Our DFT code, r²SCAN single point with band energies (12 atoms, 128 k-points, bands at 4 k-points): 9 s on 4 vCPUs (AMD EPYC).", "Our DFT code, r²SCAN DFPT Γ-point phonons, permittivity and Born charges with their ground state (12 atoms, 75 k-points, further k-points of its own for the field's response): 29 s on 16 vCPUs (AMD EPYC).", "pydefect, finite-size charge corrections, 16 runs: 2 to 4 s each on 4 vCPUs (AMD EPYC), summing to 43 s.", "Its runs, timed or not, include those on the perfect crystal, and the semilocal search for the defect's structures."]}}